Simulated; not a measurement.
{"title": "HF splitting its H–F bond, from starts over Hf and O, on amorphous HfO₂ with 6.7 F per nm²", "sort": "an etchant's dissociation", "process": "chemical etching, by neutral molecules or atoms in a vacuum, with no ions, light or solvent", "equation": "the surface + HF(g) → F (on 1 Hf) + H (on 1 O)", "notation": "A star marks an atom that is bound to the rest of the solid, a dot a dangling bond, and (g) one molecule or atom in the gas.", "surface": "amorphous HfO₂ with 6.7 F per nm².", "molecules": ["HF, hydrogen fluoride"], "series": [{"series": "A molecule parts over two of the surface's atoms (the proton's relay: none; the surface: amorphous HfO₂ with 6.7 F per nm²; the atoms to which its halves are drawn: Hf and O)", "what_changes": "the etchant", "here": "HF"}, {"series": "A molecule parts over two of the surface's atoms (the etchant: HF; the proton's relay: none; the atoms to which its halves are drawn: a cation and O)", "what_changes": "the surface and its site", "here": "amorphous HfO₂ with 6.7 F per nm²; Hf and O"}], "method": {"slab": "The slab was cut from a glass that the learned potential PET-MAD-S 1.6 quenched from the melt, and that r²SCAN+rVV10 relaxed to zero stress. Its lower part is held, and carries three split water molecules. That potential placed the water, and annealed the slab, and r²SCAN+rVV10 then chose among several forms. The top's F atoms took the places of the hydroxyls from four split water molecules. For this record DFT relaxed all but the 49 held atoms of the slab's 97 (Hf₂₈H₆O₅₅F₈), in a periodic cell of 11.05 by 10.82 Å at 92° (1.19 nm²) that is 25 Å high.", "dft": "Plane-wave PAW DFT, with a cutoff of 570 eV (around which the plane waves fade out), the Γ point alone, Gaussian smearing of 0.01 eV and a dipole correction. Each gas is one molecule in a box, at the same cutoff. Structures were converged on r²SCAN+rVV10's own forces, to 0.03 eV/Å unless a doubt says otherwise, by our optimiser, in which a learned potential only chooses the next point. Each energy is then a single point with a search for lower electronic states, magnetic ones included. The values in HSE06-D3(BJ), rev-vdW-DF2, RPBE and ωB97M-V are such single points on r²SCAN+rVV10's structures, and not those methods' own minima or saddles. RPBE has no dispersion term, so can put a state that dispersion binds, as it does a large adsorbed molecule, far too high.", "search": "Paths were searched with the potential PET-MAD (PET-MAD-S 1.6, learned from r²SCAN without spin), with D3(BJ) added. From 11 choices of reacting atoms it relaxed 107 poses with the bonds half made, tried to climb from 17 of them to saddles, and drove the bonds from 10 other starts, and found 20 paths, repeats included. The choices were of these sorts: over two atoms that aren't bonded; over two bonded atoms. One of the lowest paths was then tried in DFT. A lower path, or another reaction altogether, may exist. Any barrier between the gas and the path's start wasn't searched for in DFT. Beside those counts, a second search from 32 new starts, with another learned potential, offered DFT two further paths. DFT also relaxed an adsorbed form that an earlier search had met on this surface, for this step or another. That gave the adsorbed complex.", "zero_point_terms": "They are harmonic, from the vibrations of 11 atoms at and around the reacting bonds, with all the others held."}, "known_errors": ["This sort of step hasn't been checked against measurements. Where 17 saddles from the same search were set against experiments, mostly for small molecules on silicon and metals, r²SCAN+rVV10's energy from the gas was off by 0.38 eV on average (70% of their mean size), and too low in 16.", "In a random 44 steps with a whole barrier, a harder search from another seed moved that by a mean 0.04 eV (3%), and lowered no highest saddle by over 0.05 eV, but in two it found only a barrier 0.3 or 0.5 eV (5 or 48%) higher. Of eight with a partial or stray path, it lowered one by 1.05 eV (75% of those barriers' mean). Of 11 with no barrier, it gave a saddle in one. ", "Energies are electronic ones, extrapolated to no smearing, with no zero-point, thermal or entropy terms and no spin–orbit coupling. They hold for this slab and coverage, and the slab's size wasn't varied for this case."], "doubts": ["This is one patch of 1.2 nm² of one glass, whose sites differ from each other and from other patches'."], "reacting_bonds": {"mechanism_searched": "The molecule's F is drawn towards Hf, but may end elsewhere. Its H is drawn towards O, but may end elsewhere.", "site_and_mechanism": "over two bonded atoms", "bonds_to_break": ["F98–H99"], "pairs_that_the_search_drew_together": ["Hf73–F98", "O76–H99"]}, "outcome": "No barrier was found along this path. DFT followed it downhill to the reacted state. It starts 0.22 eV below the reactants apart, with the gas's nearest atom 3.2 Å from one of the surface's. The gas can also stay whole, as the adsorbed complex, and the barrier from that is unknown. The lowest product found is another form of F (on 1 Hf) + H (on 1 O).", "values": [{"quantity": "barrier from the path's start to its end", "definition": "No saddle was found, in r²SCAN+rVV10. The other methods didn't test that.", "eV": {"r²SCAN+rVV10": 0.0}}, {"quantity": "adsorption energy", "definition": "The energy of the adsorbed complex less that of the reactants apart. It's negative where the gas binds, before it reacts. Only places near the reacting sites were searched.", "eV": {"r²SCAN+rVV10": -1.16, "HSE06-D3(BJ)": -1.06, "rev-vdW-DF2": -0.98, "RPBE": -0.64, "ωB97M-V": -1.03}, "agreement": "The slab's 4 methods with dispersion agree on the sign, and span 0.18 eV, or 16% of r²SCAN+rVV10's value. RPBE, without dispersion, has the same sign as r²SCAN+rVV10.", "zero_point_term_to_add_eV": {"r²SCAN+rVV10": 0.07}}, {"quantity": "reaction energy", "definition": "The energy of the path's end less that of the reactants apart. It's negative where the step releases energy. The product is the minimum in which this path ends, and may not be the lowest.", "eV": {"r²SCAN+rVV10": -1.23, "HSE06-D3(BJ)": -1.13, "rev-vdW-DF2": -1.01, "RPBE": -0.65, "ωB97M-V": -1.16}, "agreement": "The slab's 4 methods with dispersion agree on the sign, and span 0.22 eV, or 18% of r²SCAN+rVV10's value. RPBE, without dispersion, has the same sign as r²SCAN+rVV10.", "zero_point_term_to_add_eV": {"r²SCAN+rVV10": 0.1}}, {"quantity": "reaction energy to the lowest product found", "definition": "The energy of the same bond's splitting, to the lowest product found, which another step's search on this surface had reached, and DFT relaxed again here. No path to that product was calculated. This case's series take this value. In it Hf73 is bonded to F98, O59, O76, O63, O66 and O67; O75 is bonded to H99, Hf60, Hf79 and Hf64; F98 is bonded to Hf73; H99 is bonded to O75. The lowest product also has Hf73–F77 parted, which its energy includes.", "eV": {"r²SCAN+rVV10": -1.46, "HSE06-D3(BJ)": -1.37, "rev-vdW-DF2": -1.2, "RPBE": -0.87, "ωB97M-V": -1.35}, "agreement": "The slab's 4 methods with dispersion agree on the sign, and span 0.26 eV, or 18% of r²SCAN+rVV10's value. RPBE, without dispersion, has the same sign as r²SCAN+rVV10."}], "states": {"about": "All of these are r²SCAN+rVV10's, unless a key names another method. An atom's number is its place in the cell, and a bonded neighbour is any atom within about 1.3 times the sum of the covalent radii, which at a saddle can be a mere contact. Energies count from the surface before the step, with any arriving gas far away. Stiff vibrations are the harmonic ones above 1300 cm⁻¹, of the atoms around the reacting bonds alone. A slab's gap and edges are those of the whole thin slab at its k-points, surface states and underside included, so they aren't the material's own. Where a molecule has no bound empty level, its LUMO is a state of its box. The dipole is the whole cell's, and is positive where its positive end is on top.", "in_order": [{"state": "the surface before the step", "is": "a minimum", "bonded_neighbours_Å": {"Hf73": "O59 1.94, O63 2.03, O76 2.10, O66 2.18, O67 2.43, F77 2.05", "O76": "Hf69 2.08, Hf73 2.10, Hf60 2.14"}, "bader_charges_e": {"Hf73": 2.7, "O76": -1.35}, "gap_eV": {"r²SCAN+rVV10": 4.34, "HSE06-D3(BJ)": 5.45}, "band_edges_from_the_vacuum_eV": {"r²SCAN+rVV10": {"highest_filled": -7.09, "lowest_empty": -2.74}, "HSE06-D3(BJ)": {"highest_filled": -7.78, "lowest_empty": -2.33}}, "dipole_e_Å": -0.4}, {"state": "the arriving gas", "is": "a molecule of HF", "lengths_Å": {"F98–H99": 0.92}, "stiff_vibrations_per_cm": [4095], "bonded_neighbours_Å": {"F98": "H99 0.92", "H99": "F98 0.92"}, "bader_charges_e": {"F98": -0.72, "H99": 0.72}, "homo_lumo_gap_eV": {"r²SCAN+rVV10": 9.73, "HSE06-D3(BJ)": 10.74}}, {"state": "the adsorbed complex", "is": "a minimum off the path, the lowest that was found with the gas whole, which may lie at another site", "energy_eV": -1.16, "lengths_Å": {"F98–H99": 1.03, "F98–Hf74": 2.18, "H99–F77": 1.29}, "stiff_vibrations_per_cm": [2240], "bonded_neighbours_Å": {"Hf74": "O51 1.97, O58 2.04, O66 2.05, F98 2.18, F72 2.19, F82 2.19, F95 2.21", "F77": "Hf73 2.04", "F98": "H99 1.03, Hf74 2.18", "H99": "F98 1.03"}, "bader_charges_e": {"Hf74": 2.79, "F77": -0.76, "F98": -0.76, "H99": 0.75, "sum over the atoms from the gas": -0.01}, "gap_eV": {"r²SCAN+rVV10": 4.37, "HSE06-D3(BJ)": 5.48}, "dipole_e_Å": -0.51, "other_bonds_since_the_reactants": "Hf74–F98 formed, and Hf74–F77 parted"}, {"state": "the path's start", "is": "no minimum, but the point from which DFT's free relaxation began, as the potential's search placed it", "energy_eV": -0.22, "lengths_Å": {"F98–H99": 0.92, "Hf73–F98": 3.54, "O76–H99": 3.18}}, {"state": "the path's end", "is": "a minimum", "energy_eV": -1.23, "lengths_Å": {"F98–H99": 1.74, "Hf73–F98": 1.98, "O76–H99": 0.98}, "stiff_vibrations_per_cm": [3512], "bonded_neighbours_Å": {"Hf73": "F98 1.98, F77 2.13, O63 2.02, O59 2.04, O66 2.04, O76 2.48", "O76": "H99 0.98, Hf69 2.16, Hf60 2.18, Hf73 2.48", "F98": "Hf73 1.98", "H99": "O76 0.98"}, "bader_charges_e": {"Hf73": 2.75, "O76": -1.36, "F98": -0.75, "H99": 0.66, "sum over the atoms from the gas": -0.1}, "gap_eV": {"r²SCAN+rVV10": 4.5, "HSE06-D3(BJ)": 5.62}, "dipole_e_Å": -0.56}]}, "structures": {"about": "Positions in Å of the reacting groups and the atoms that hold them, with the vacuum along +z. The minima and saddles are r²SCAN+rVV10's. The slab is periodic in its plane, so two bonded atoms may be printed a cell apart.", "the path's start": "O59 7.00 -0.36 13.54; Hf60 10.73 1.06 14.00; O63 8.80 1.77 14.36; O66 6.40 1.91 14.97; O67 8.16 -2.16 14.93; Hf69 10.42 -2.21 14.77; Hf73 7.78 0.23 15.22; O76 9.82 -0.31 15.37; F77 6.37 0.19 16.72; F98 9.12 0.14 18.50; H99 10.04 0.03 18.52", "the path's end": "O59 6.95 -0.39 13.66; Hf60 10.72 1.08 13.97; O63 8.78 1.78 14.40; O66 6.35 2.00 15.03; O67 8.28 -2.21 14.92; Hf69 10.45 -2.32 14.74; Hf73 7.63 0.45 15.39; O76 9.98 -0.33 15.45; F77 5.96 0.23 16.69; F98 8.49 0.56 17.18; H99 9.90 -0.09 16.40"}, "run_times": ["search for the step's paths with the learned potential PET-MAD and D3(BJ) (99 atoms): 1,634 s on 16 vCPUs (AMD EPYC).", "starts for a second search with the learned potential PET-MAD and D3(BJ) (99 atoms): 188 s on 8 vCPUs (Intel Xeon).", "searches for saddles and their ends with a learned potential, and not DFT (99 atoms): 22 s on one shared H100.", "single points on a second search's paths with the learned potential PET-MAD and D3(BJ) (99 atoms): 158 s on 4 vCPUs (AMD EPYC).", "r²SCAN+rVV10 relaxation, with the learned potential PET-MAD choosing the steps, 8 runs (97 to 99 atoms): 58 to 174 s each on 16 vCPUs (AMD EPYC, AMD EPYC 9755, Intel Xeon).", "r²SCAN+rVV10 single point, with a search for lower electronic states, 10 runs (97 to 99 atoms): 125 to 211 s each on 16 vCPUs (AMD EPYC, AMD EPYC 9755, Intel Xeon Platinum 8488C).", "r²SCAN+rVV10 relaxation of a molecule in the DFT code, with the learned potential PET-MAD choosing the steps (2 atoms): 11 s on 8 vCPUs (AMD EPYC).", "r²SCAN+rVV10 single point of a molecule in the DFT code, with a search for lower electronic states (2 atoms): 17 s on 8 vCPUs (AMD EPYC).", "r²SCAN+rVV10 search for saddles and their ends in the DFT code, with the learned potential PET-MAD choosing the steps (99 atoms): 286 s on 16 vCPUs (AMD EPYC).", "rev-vdW-DF2 single point, with a search for lower electronic states, 2 runs (97 to 99 atoms): 92 to 111 s each on 16 vCPUs (Intel Xeon, Intel Xeon 6975P-C).", "RPBE single point, with a search for lower electronic states, 2 runs (97 to 99 atoms): 49 to 61 s each on 16 vCPUs (AMD EPYC, Intel Xeon 6975P-C).", "HSE06-D3(BJ) single point, with a search for lower electronic states (99 atoms): 29 s on one H100.", "ωB97M-V single point, with a search for lower electronic states (99 atoms): 48 s on one H100.", "rev-vdW-DF2 single point of a molecule in the DFT code, with a search for lower electronic states (2 atoms): 9 s on 8 vCPUs (AMD EPYC).", "RPBE single point of a molecule in the DFT code, with a search for lower electronic states (2 atoms): 6 s on 8 vCPUs (AMD EPYC).", "HSE06-D3(BJ) single point of a molecule in the DFT code, with a search for lower electronic states (2 atoms): 12 s on 8 vCPUs (AMD EPYC).", "ωB97M-V single point of a molecule in the DFT code, with a search for lower electronic states (2 atoms): 30 s on 8 vCPUs (AMD EPYC).", "HSE06-D3(BJ) single point, with a search for lower electronic states (97 atoms): 19 s on one H200.", "ωB97M-V single point, with a search for lower electronic states (97 atoms): 46 s on one H200.", "rev-vdW-DF2 single points on 2 structures in the DFT code, with a search for lower electronic states (99 atoms): 181 s on 16 vCPUs (AMD EPYC 9755).", "RPBE single points on 2 structures in the DFT code, with a search for lower electronic states (99 atoms): 128 s on 16 vCPUs (Intel Xeon 6975P-C).", "HSE06-D3(BJ) single points on 2 structures in the DFT code, with a search for lower electronic states (99 atoms): 42 s on one H100.", "ωB97M-V single points on 2 structures in the DFT code, with a search for lower electronic states (99 atoms): 105 s on one H100.", "r²SCAN+rVV10 force constants by finite differences in the DFT code, 3 runs (97 to 99 atoms): 500 to 1,010 s each on 16 vCPUs (AMD EPYC, Intel Xeon 6975P-C).", "r²SCAN+rVV10 force constants by finite differences in the DFT code (2 atoms): 25 s on 8 vCPUs (AMD EPYC)."]}